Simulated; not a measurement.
{"formula": "Hf3N4", "space_group": "Fd-3m", "property": "refractive index and optical absorption", "method": {"name": "r²SCAN by independent particles, moved to HSE06's gap, without excitons, local fields, phonons or spin–orbit coupling", "program": "dft", "known_error": "In our tests on 54 crystals with direct gaps over 1.2 eV, it missed the refractive index measured below the gap by 3% on average, while Abbe numbers were about a quarter too high, and absorption near the edge was often only half the measured."}, "notes": ["The onsets share the error of HSE06's gap. In our tests on 150 semiconductors to which it gave 1 to 4 eV, HSE06 missed the measured gap by 0.3 eV on average, and was up to about 1 eV too narrow in ionic ones.", "The remaining notes are on the crystal's structure and ground state.", "The gap in r²SCAN is typically 20 to 30% too narrow, by our tests."], "caution": "Some of these results are doubtful; see the notes after them.", "structure": {"origin_choice": 2, "cell": {"a": 9.042}, "sites": [["Hf", "8a", 0.125, 0.125, 0.125], ["Hf", "16d", 0.5, 0.5, 0.5], ["N", "32e", 0.2577, 0.2577, 0.2577]], "relaxed_in": "r²SCAN", "starting_structure": "a calculated one from the Alexandria database"}, "values": {"refractive_index_at_long_wavelengths": 2.72, "electronic_permittivity": 7.38, "refractive_index_at_589_nm": 2.97, "abbe_number": null, "onset_of_direct_absorption_at_1_per_μm_eV": 2.43, "onset_above_band_gap_eV": 0.5, "onset_of_direct_absorption_at_10_per_μm_eV": 2.66, "direct_absorption_at_589_nm_per_μm": 0.083, "efficiency_of_an_ideal_solar_cell_0.5_μm_thick_by_direct_absorption_percent": 12.6}, "ground_state": {"method": "r²SCAN", "program": "dft", "energy_above_hull_meV_per_atom": 17, "magnetic_order": "none"}, "notes_on_the_results": {"notes": ["Every transition is moved up by 0.64 eV, which makes the least direct gap 2.09 eV, as in HSE06. The band gap in HSE06 is 1.93 eV, and without phonons nothing is absorbed between the two.", "The transition across r²SCAN's least direct gap, at Γ, is weak: its Kane energy 2|p|²/m is 0.18 eV, as a mean over polarisations. Several states lie at each end, and the Kane energy is summed over those at one end. The first transition at that point whose mean Kane energy is 1 eV or more lies 0.50 eV higher.", "Direct absorption that is under 1 per μm, but can still matter in a thick piece, begins at the least direct gap of 2.09 eV.", "Up to 9 eV, the mean ε₂, smoothed, has peaks of 5.0 at 4.2 eV, 9.8 at 6.2 eV and 8.0 at 7.8 eV.", "Light of 589 nm lies above the direct gap, so the index there is the real part of a complex one, which we haven't tested and which can change fast with the wavelength. The index rises by 0.3972 from 656 to 486 nm, for an Abbe number of 5.0, which doesn't count, since the crystal absorbs at or near those wavelengths.", "Sunlight (AM1.5G) offers 16.3 mA/cm² above the band gap of 1.93 eV, of which a film 500 nm thick on a mirror, with no reflection at its front, absorbs 8.5 by direct transitions. With only the radiative loss of a perfect absorber with that gap, a film's efficiency would be 12.6%.", "The remaining notes are on the crystal's structure and ground state.", "The crystal lies 17 meV per atom above another structure of this formula, one from OQMD in space group C2/m."]}, "run_times": {"this_property": ["HSE06 single point with band energies (14 atoms, 5×5×5 k-mesh, bands at 3 k-points): 36 s on 16 vCPUs (AMD EPYC).", "r²SCAN single point with independent-particle optics, 2 runs (14 atoms, 5×5×5 k-mesh): 9 s (1 k-point for the optics, 49 empty bands) and 79 s (71 empty bands) on 4 vCPUs (AMD EPYC).", "Together these used 15 vCPU-minutes."]}}